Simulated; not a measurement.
{"series": "Mg in place of Zn at the dislocations of ZnO", "what_changes": "the dislocation", "about": "These values are gathered from the members' own records, and the series may have further members that aren't given here. A pair of members is compared in the methods that have both. The methods disagree on it if two put it in opposite orders, each by more than any stated margin, and it's otherwise too close to tell if one is within that margin. Signs are counted likewise. A percentage is null where the mean size is within the margin. Agreement between methods doesn't show that they're right.", "quantities": [{"quantity": "the binding energy at the best place found, with the Fermi level at mid-gap unless a note says otherwise, in eV (positive for attraction)", "methods_and_checks": ["Plane-wave PAW DFT, on periodic arrays of dislocations 1 to 4 nm apart. r²SCAN relaxed the structures, and the other methods are single points. This kind of calculation missed its small check against measurements. In Si, r²SCAN binds neutral O 44% and neutral B 90% more strongly than measured, and neutral Au 53% more weakly, though measurements average over sites. A weaker check of sites, mostly against images of nitride alloys, passed with 9 of 10: in eight cases in GaN, AlN and diamond (four from one experiment) r²SCAN puts the solute on the observed side of the core, as its size alone would, and in GaN it picks the dislocation that gathers more Al, but not the one that gathers more Mg. Binding energies in other hosts, and the charge levels, are unchecked."], "members": [{"member": "perfect basal screw dislocation (shuffle set)", "note": "Its record lists doubts.", "r²SCAN": -0.01, "HSE06": 0.0, "dielectric-dependent r²SCAN hybrid": 0.0}, {"member": "threading edge (a-type) dislocation (8 ring)", "r²SCAN": 0.23, "HSE06": 0.21, "dielectric-dependent r²SCAN hybrid": 0.21}, {"member": "threading screw (c-type) dislocation", "r²SCAN": 0.24, "HSE06": 0.21, "dielectric-dependent r²SCAN hybrid": 0.21}, {"member": "threading mixed (a+c) dislocation", "note": "Its record lists doubts.", "r²SCAN": 0.15, "HSE06": 0.15, "dielectric-dependent r²SCAN hybrid": 0.14}], "agreement": {"margin": 0.03, "all methods": {"on_each_member's_sign": {"agree": 3, "disagree": 0, "too_close_to_tell": 1}, "on_each_pair's_order": {"agree": 5, "disagree": 0, "too_close_to_tell": 1}}, "HSE06 against r²SCAN": {"on_each_member's_sign": {"agree": 3, "disagree": 0, "too_close_to_tell": 1}, "on_each_pair's_order": {"agree": 5, "disagree": 0, "too_close_to_tell": 1}, "mean_difference": -0.01, "mean_absolute_difference_as_percent_of_the_mean_size": 9.5, "mean_absolute_difference_in_changes_between_members_as_percent_of_their_mean_size": 16.9}, "dielectric-dependent r²SCAN hybrid against r²SCAN": {"on_each_member's_sign": {"agree": 3, "disagree": 0, "too_close_to_tell": 1}, "on_each_pair's_order": {"agree": 5, "disagree": 0, "too_close_to_tell": 1}, "mean_difference": -0.0125, "mean_absolute_difference_as_percent_of_the_mean_size": 11.1, "mean_absolute_difference_in_changes_between_members_as_percent_of_their_mean_size": 15.7}}}]}